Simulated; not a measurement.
{"step": "AlClI2* → AlI2* + Cl*", "face": "η₂-CuAl(001)", "about": "Part of a network of reactions for the thermal atomic layer deposition of CuAl on itself. The slab was cut from the crystal at rev-vdW-DF2's lattice (a = 12.064, b = 4.085, c = 6.914 Å), and is 11.3 Å thick, with its lowest 70% of atoms held and Al and Cu outermost. That cell is monoclinic, with β = 124.9°. In rev-vdW-DF2 it had the lowest surface energy of 43 endings of 6 low-index faces that aren't polar, each in its smallest cell, at chemical potentials midway between those of the film's equilibria with its two neighbouring solids. In rev-vdW-DF2's tests of this slab with Cl, CO and an adatom, a finer k-mesh than the energies' moved an energy of adsorption by up to 0.02 eV (1.6%), a wider cell (where the site was the same) by 0.01 eV (1.1%), and more held layers by 0.05 eV (3.6%), where the percentages are of those energies' mean size. The film is taken to be this form of the crystal, though it may grow in another, or be amorphous.", "method": "Plane-wave PAW DFT in our DFT code. rev-vdW-DF2 made the structures and vibrations, from starts that learned potentials proposed, and r²SCAN+rVV10, optB88-vdW and RPBE are single points on those structures. optB88-vdW is close kin to rev-vdW-DF2, so their agreement shows little, and RPBE has no dispersion, so it binds large fragments too weakly. A star marks what is adsorbed. Each fragment is alone in its cell on a clean face, where a film that grows is crowded and rough. Energies are electronic, with no zero-point energy unless they say so. The slab is Al60Cu55, with its lowest 80 atoms held, in a cell of 1.23 nm² by 27.5 Å, with a dipole correction. Its k-mesh is 2×2 shifted for structures and 3×3 shifted for energies, which are extrapolated from a Gaussian smearing of 0.2 eV. Each energy had a search for lower electronic states. rev-vdW-DF2's also tested for a magnet, and the other methods have spin only where it found one. Wavenumbers are with the slab held still, so by the reduced mass the stretch of a bond to one of its atoms is too low, by up to about half where that atom is much the lighter. Reactants and products are each at their lowest found, and apart, from runs that aren't among those timed here. Free molecules and solids were relaxed in rev-vdW-DF2 too, in cells and meshes of their own, and each method has one cutoff for them and the slab. Atoms count as bonded within 1.22 times the sum of their covalent radii plus 0.1 Å, and hollows of different stacking aren't told apart.", "search": "The learned potential PET-MAD began 18 scans and 40 guesses with the bonds half made, and refined the lowest, which it also tried at 24 other places. Another learned potential climbed from 32 copies of the lowest tops. DFT tried 3 of the lowest paths, and a lower one may exist. Moves between sites and conformers are taken to be faster than the step. One calculator jumped between all these structures, which is the likely cause of any warning on its trajectory's energy.", "known_errors": ["Against 15 barriers of small molecules on Ru, Rh, Ir and NiAl, derived from measurements (three are those of functionals that match molecular beams, one of them RPBE), the mean absolute error was 0.41 eV (46% of the mean size) in rev-vdW-DF2, 0.50 (55%) in r²SCAN+rVV10, 0.35 (39%) in optB88-vdW and 0.16 (18%) in RPBE. On average rev-vdW-DF2 put the 7 from the gas 0.56 eV (77%) too low, the 5 splittings on the surface 0.29 eV (31%) too low and the 3 recombinations 0.28 eV (22%) too high. In rev-vdW-DF2, 29 differences between them of over 0.2 eV (0.87 on average) were 58% off, and 86% had the right sign. So rev-vdW-DF2 missed our pass mark (0.2 eV and 25%, with differences under 50% off and 85% right in sign). RPBE met it. Trends between faces are barely tested. No measured case had a halogen, a precursor or a large ligand, or was on Mo or a silicide.", "In all 26 whole reactions that were checked against tabulated enthalpies (of metal halides, carbonyls and RuO₄), all four methods put the way from the gaseous precursor to the film too far uphill, by a mean 1.6 to 1.9 eV a molecule (47% to 57% of the mean size). Their spread doesn't show this error, and how it's shared among the steps is unknown.", "A random 162 steps were searched again on PET-MAD alone, about three times as hard and from another seed. In rev-vdW-DF2 its top was over 0.1 eV lower (about 14% of a typical barrier) in 24, and that much higher in 11. Only 10 of the lower ones were converged saddles that lead to the products, and those were at most 0.5 eV lower.", "As a test of the program alone, VASP made r²SCAN+rVV10 single points on the same structures for 1099 steps of smaller fragments without spin. Its barriers differed from our DFT code's by a mean 0.004 eV (0.6% of their mean size), and by at most 0.03."], "outcome": "The top is a saddle that was converged on DFT's forces, with a negative curvature along its mode. DFT relaxations from its two sides gave the structures before and after it. Those could stop at 0.05 eV/Å, so either may be a shelf and no true minimum.", "top_above_the_reactants_eV": {"rev-vdW-DF2": 0.31, "r²SCAN+rVV10": 0.48, "optB88-vdW": 0.3, "RPBE": 0.48, "range": "0.18 eV, 46% of their mean size (0.18 eV without RPBE)"}, "top_above_the_free_molecule_eV": {"rev-vdW-DF2": -2.13, "r²SCAN+rVV10": -2.05, "optB88-vdW": -2.23, "RPBE": -0.97, "range": "1.26 eV, 68% of their mean size (0.18 eV without RPBE)", "signs": "agree"}, "reaction_energy_eV": {"rev-vdW-DF2": 0.06, "r²SCAN+rVV10": 0.11, "optB88-vdW": 0.07, "RPBE": 0.08, "range": "0.05 eV, of values near zero (0.05 eV without RPBE)", "signs": "agree"}, "rates": {"about": "By transition-state theory, at kT/h over the highest in free energy of the top and the two sides, with no tunnelling, diffusion or count of equivalent paths. Where two fragments meet, a constant is per site, and is to be multiplied by both coverages. The adsorbate's atoms vibrate harmonically on a rigid slab, with imaginary modes and those under 50 cm⁻¹ raised to that, which understates the entropy of what is loosely bound.", "°C": [200, 300, 400], "forward": {"rev-vdW-DF2_zero_point_change_to_the_top_eV": -0.02, "rev-vdW-DF2_prefactor_over_the_top_at_300_°C_per_s": "5.3e+12", "log10_rate_constant_per_s": {"rev-vdW-DF2": [9.7, 10.2, 10.6], "r²SCAN+rVV10": [7.8, 8.7, 9.3], "optB88-vdW": [9.8, 10.3, 10.7], "RPBE": [7.8, 8.7, 9.3], "range": [2.0, 1.6, 1.4], "range_without_RPBE": [2.0, 1.6, 1.4]}}, "backward": {"rev-vdW-DF2_zero_point_change_to_the_top_eV": -0.02, "rev-vdW-DF2_prefactor_over_the_top_at_300_°C_per_s": "2.9e+12", "log10_rate_constant_per_s": {"rev-vdW-DF2": [10.0, 10.4, 10.8], "r²SCAN+rVV10": [8.6, 9.3, 9.8], "optB88-vdW": [10.2, 10.6, 10.9], "RPBE": [8.4, 9.1, 9.6], "range": [1.8, 1.5, 1.3], "range_without_RPBE": [1.6, 1.3, 1.1]}}, "from_the_gas": {"about": "Of an ideal gas that is trapped at every collision, and then either leaves or takes this step, on 15 sites a nm².", "collisions_per_site_and_s_at_10_Pa": [4500.0, 4100.0, 3800.0], "log10_chance_per_collision": {"rev-vdW-DF2": [0.0, 0.0, 0.0], "r²SCAN+rVV10": [0.0, 0.0, 0.0], "optB88-vdW": [0.0, 0.0, 0.0], "RPBE": [0.0, 0.0, 0.0], "range": [0.0, 0.0, 0.0], "range_without_RPBE": [0.0, 0.0, 0.0]}}}, "in_rev-vdW-DF2": {"apart": {"AlClI2*": "Al to 1 Cu; I to 1 Al (×2)", "AlI2*": "Al to 3 Al and 2 Cu; I to 1 Al (×2)", "Cl*": "Cl to 1 Al"}, "along_the_path": {"before": {"eV_against_the_top_on_the_structures_mesh": -0.29, "parting_Al1–Cl2_Å": 2.13, "bonded": "Al to 1 Cu; I to 1 Al (×2)"}, "top": {"eV_against_the_top_on_the_structures_mesh": 0.0, "parting_Al1–Cl2_Å": 2.73, "bonded": "Al to 1 Al and 1 Cu; Cl to 1 Al; I to 1 Al (×2)"}, "after": {"eV_against_the_top_on_the_structures_mesh": -0.03, "parting_Al1–Cl2_Å": 3.63, "bonded": "Al to 2 Al and 1 Cu; Cl to 1 Al; I to 1 Al (×2)"}}, "at_the_top": {"bonds_to_the_slab_Å": {"Al1–Cu(s)": [2.34], "Al1–Al(s)": [3.02], "Cl2–Al(s)": [2.28], "I3–Al(s)": [2.82], "I4–Al(s)": [2.74]}, "own_bonds_Å": {"Al1–Cl2": 2.73, "Al1–I3": 2.74, "Al1–I4": 2.96}, "bader_charge_e": -0.99, "bader_charges_e": {"Al1": 1.26, "Cl2": -0.85, "I3": -0.71, "I4": -0.69}, "work_function_eV": {"clean": 4.09, "with_it": 4.48}, "d_band_centre_of_the_bonded_atoms_when_clean_eV": -3.45, "largest_move_of_a_slab_atom_Å": 0.33, "wavenumbers_cm-1": "18i 26 36 42 53 73 73 85 122 195 242 273", "structure_Å": "Al1 0.00 0.00 2.16; Cl2 2.48 1.10 2.44; I3 0.77 -2.56 2.76; I4 -2.86 -0.43 2.76; Al(s) 0.99 -1.89 0.03; Cu(s) -0.03 0.38 -0.14; Al(s) 2.45 0.63 0.21; Al(s) -2.57 0.14 0.10"}}, "notes": ["No barrier was sought between the gas and its adsorbed state."], "run_times": ["a search for a fragment's poses with the learned potential PET-MAD (119 atoms): 600 s on 16 vCPUs (AMD EPYC).", "a search for a step's saddles with the learned potential PET-MAD (119 atoms): 1,334 s on 16 vCPUs (Intel Xeon).", "rev-vdW-DF2 search for a saddle and its ends in our DFT code, with the learned potential PET-MAD choosing the steps, 2 runs (119 atoms): 1,154 to 1,190 s each on 16 vCPUs (Intel Xeon).", "rev-vdW-DF2 relaxation of a slab in our DFT code (115 atoms): 109 s on 16 vCPUs (Intel Xeon).", "rev-vdW-DF2 single point on a slab in our DFT code, with a search for lower electronic states, 3 runs (115 to 119 atoms): 61 to 726 s each on 16 vCPUs (Intel Xeon).", "r²SCAN+rVV10 single point on a slab in our DFT code, with a search for lower electronic states, 2 runs (115 to 119 atoms): 171 to 368 s each on 16 vCPUs (AMD EPYC).", "optB88-vdW single point on a slab in our DFT code, with a search for lower electronic states, 2 runs (115 to 119 atoms): 60 to 266 s each on 16 vCPUs (AMD EPYC, Intel Xeon).", "RPBE single point on a slab in our DFT code, with a search for lower electronic states, 2 runs (115 to 119 atoms): 43 to 71 s each on 16 vCPUs (AMD EPYC, Intel Xeon).", "searches for saddles and their ends with a learned potential, and not DFT (119 atoms): 22 s on one shared H100.", "rev-vdW-DF2 force constants of an adsorbate by finite differences in our DFT code (119 atoms): 430 s on 16 vCPUs (AMD EPYC)."]}